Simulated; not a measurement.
{"material": "amorphous SiO₂/largely crystalline HfO₂ with an oxide layer of 50% Bi and 50% Sn, at 3.6×10¹⁴ cations/cm²", "family": "thinner and thicker dipole layers between amorphous silica and largely crystalline hafnia", "design": {"dopant": "Bi", "codopant": "Sn", "share": 50, "cations": 4}, "added_cations_1e14_per_cm2": {"Bi": 1.81, "Sn": 1.81}, "method": "Learned potentials made this structure. NEP89 quenched the two films, and PET-MAD relaxed them, and then, with every mass set to 25 u, melted the middle of the stack at 5000 K, held it at 3200 K for 4.5 ps, cooled it to 1400 K in 9 ps and then to 100 K, and relaxed it. r²SCAN at 500 eV (PAW, Γ point, dipole correction) then relaxed it for up to 12 steps, towards 0.12 eV/Å. Atoms tagged 0 stayed where the potentials put them, and those tagged 2 moved as one body. The undoped stacks' and crystalline oxides' values were calculated beforehand in the DFT code, with the same PAW files. A threshold shift is the vacuum step of a blank, which is the same stack with a layer of HfO₂, less this stack's. The blank's layer has as many cations as this one. What HSE06 adds to the blank is taken from a blank with eight. No cell was tested for whether bonds still join the silica to the hafnia.", "check_against_measurements": "At this dose the method failed its check. With La, Al and Y, mean shifts from the blank were 0.165 V off, where predicting no shift gives 0.166, though the three came out in the measured order. From the stack with no layer, which wasn't the check's zero, they were 0.05 V off. The measured values were interpolated or scaled from other doses, and the other elements and quantities are unchecked at this one. No measured shift was compared for Bi. No measured shift was compared for Sn.", "limits": "There is no silicon channel, gate metal or fixed charge, and the layer was put at the interface by hand. The potentials have no explicit long-range electrostatics. PET-MAD's energies favour large dipoles more than r²SCAN's do, so it probably exaggerates differences between layers. The slab's free faces can set its gap. The melt's height is fixed by an assumed volume for each oxide, which the added thickness mostly repeats.", "note": "This is one small glass. Its step scatters from glass to glass by 0.6 to 1.2 V, depending on the layer, so only the mean of many is a prediction. A state's shares are as the DFT code divides it among the atoms, and another division would give other shares.", "zero_of_the_shifts": "The blank only adds HfO₂ to HfO₂, which should shift nothing, yet its vacuum step lies 0.21 ± 0.05 V from that of the stack with no layer, for an unknown cause. So the zero of these shifts is unsure by about that much, and those from the blank were mostly more negative than the measured ones. This layer's mean shift is negative from the blank and positive from the stack with no layer, so the calculation doesn't show which way it moves a threshold.", "threshold_shift_of_all_cells_V": {"mean": -0.192, "standard_error": 0.061, "cells": 123, "mean_from_the_stack_with_no_layer": 0.01}, "r2SCAN": {"vacuum_step_hafnia_less_silica_eV": -2.172, "slab_gap_eV": 2.288, "highest_filled_state_shares": {"O": 0.95, "Si": 0.02, "Hf": 0.0, "Sn": 0.02, "Bi": 0.0}, "lowest_empty_state_shares": {"O": 0.54, "Si": 0.02, "Hf": 0.04, "Sn": 0.39, "Bi": 0.01}, "threshold_shift_V": -0.199, "largest_force_left_eV_per_angstrom": 0.806, "dopants": {"Bi": {"effective_coordination_number": 4.16, "oxygen_bond_angstrom": 2.212, "share_of_its_oxygens_on_Si": 0.44, "share_of_its_oxygens_on_Hf": 0.67}, "Sn": {"effective_coordination_number": 4.37, "oxygen_bond_angstrom": 1.992, "share_of_its_oxygens_on_Si": 0.78, "share_of_its_oxygens_on_Hf": 0.33}}, "Si_O_Si_bridges": 40, "oxygens_on_one_Si": 16, "O_O_bonds": 0}, "structure_from_the_learned_potentials": {"cell_angstrom": [10.5, 10.5, 29.0], "elements": "O O Si O Si Si Si O O O O Si O O O O O O O Si O Si O Si O Si Si O O Si O Si O O O O O Si O O Si O Si Si O O Si O O O O Si Si O O O Si O Si O O O O O O O O Si O Si Si O O O O O Hf O O Hf Hf Hf O O Hf O O O O O Hf O O Hf Hf Hf Hf O O O O O Hf O Hf O O O Hf O O O O O O O Hf Hf Hf Hf Hf O Hf Hf O O O O O O Hf O O Hf O O O Hf O O Hf O O O O Sn Sn Bi O Bi O O O O O", "tags": "10101110010010010110101010010010010000111011101000000100111001110110001011212111111121122221121212111121122121122222111111212111111121111221111111111111111", "positions_angstrom": [[3.658, 1.392, 10.293], [4.858, 1.587, 7.903], [5.046, 6.954, 9.765], [4.294, 5.002, 6.981], [0.9, 3.333, 11.434], [3.904, 2.482, 11.502], [1.468, 7.717, 16.166], [9.667, 4.363, 6.385], [8.791, 8.791, 8.529], [2.541, 3.38, 11.506], [9.619, 6.216, 8.049], [8.195, 3.984, 7.006], [4.371, 6.177, 10.992], [8.882, 0.385, 5.434], [7.023, 5.058, 6.65], [8.091, 5.204, 10.881], [2.601, 3.229, 6.17], [3.801, 9.504, 13.333], [8.197, 2.751, 11.0], [2.325, 1.642, 6.27], [7.361, 8.065, 17.071], [7.65, 1.052, 6.28], [1.862, 9.197, 16.882], [9.894, 7.629, 8.785], [5.989, 10.26, 11.965], [5.708, 5.776, 7.238], [1.197, 8.036, 6.509], [9.845, 7.392, 13.073], [0.794, 8.129, 8.107], [0.125, 5.529, 6.955], [5.9, 8.227, 10.275], [8.999, 10.402, 8.534], [2.305, 1.253, 7.873], [10.479, 9.662, 11.834], [0.942, 1.291, 5.528], [7.701, 0.554, 7.832], [5.988, 5.991, 8.826], [3.509, 1.893, 8.78], [8.093, 8.706, 11.568], [5.993, 7.777, 12.9], [4.948, 0.146, 13.142], [0.524, 9.231, 5.657], [6.502, 8.724, 11.696], [8.741, 1.986, 14.01], [0.373, 4.297, 12.594], [8.339, 3.732, 8.603], [9.177, 7.5, 14.571], [3.242, 3.494, 8.79], [4.696, 9.592, 7.346], [5.389, 7.23, 6.576], [7.774, 2.646, 6.227], [4.857, 0.524, 6.645], [4.173, 8.086, 7.254], [5.215, 3.358, 11.227], [3.883, 7.493, 8.748], [3.593, 0.827, 5.661], [8.864, 3.95, 10.122], [5.172, 9.012, 16.51], [9.636, 8.27, 11.728], [1.544, 5.079, 7.615], [6.196, 0.616, 5.746], [8.342, 1.034, 15.248], [9.456, 2.404, 17.557], [10.092, 7.465, 10.385], [0.556, 6.672, 5.888], [9.233, 0.478, 10.013], [10.434, 7.7, 15.632], [10.387, 0.167, 6.014], [2.803, 8.039, 6.393], [2.924, 4.26, 7.385], [9.884, 0.646, 11.496], [10.269, 0.291, 7.624], [5.01, 2.757, 20.157], [8.477, 1.036, 20.744], [6.046, 4.508, 21.742], [5.456, 6.035, 16.231], [1.771, 6.254, 22.719], [4.935, 6.208, 20.431], [1.713, 6.482, 17.176], [1.206, 6.076, 19.018], [5.518, 7.369, 17.679], [3.529, 2.675, 15.566], [2.703, 4.008, 14.444], [8.541, 7.857, 20.736], [9.456, 1.005, 22.497], [9.596, 6.086, 18.383], [0.283, 0.573, 18.853], [6.044, 1.007, 21.749], [8.242, 2.755, 22.844], [3.101, 8.006, 22.68], [6.934, 6.26, 21.124], [4.07, 2.816, 17.561], [1.663, 2.757, 16.724], [1.771, 9.751, 22.722], [4.067, 8.006, 20.812], [6.935, 2.756, 21.124], [2.238, 2.859, 18.65], [8.24, 6.25, 22.839], [7.591, 9.639, 19.293], [8.23, 8.797, 14.633], [9.037, 9.878, 17.279], [0.465, 8.102, 19.123], [9.458, 4.506, 22.484], [0.583, 1.73, 11.509], [6.807, 4.928, 15.27], [3.097, 1.003, 22.67], [0.02, 2.747, 21.781], [2.894, 0.834, 15.372], [6.935, 9.757, 21.127], [7.472, 4.252, 17.122], [2.381, 6.383, 20.807], [8.24, 9.751, 22.85], [0.019, 6.253, 21.783], [0.018, 9.751, 21.792], [6.044, 8.007, 21.751], [0.731, 4.5, 23.557], [4.004, 4.498, 20.839], [4.018, 0.994, 20.818], [7.198, 9.862, 15.956], [9.002, 4.165, 18.585], [6.074, 2.735, 17.536], [8.381, 6.12, 14.914], [9.456, 8.006, 22.493], [8.716, 7.979, 18.59], [3.099, 4.507, 22.669], [3.812, 7.958, 18.777], [2.978, 0.92, 19.016], [2.501, 9.649, 20.825], [10.223, 2.545, 14.557], [5.591, 3.151, 15.597], [3.631, 9.517, 15.333], [5.0, 9.791, 20.352], [0.731, 1.006, 23.566], [8.634, 0.822, 18.646], [6.99, 6.731, 19.093], [5.926, 5.075, 13.383], [7.471, 2.73, 19.163], [1.77, 2.752, 22.717], [0.73, 8.0, 23.564], [6.787, 0.926, 17.419], [1.69, 9.717, 18.889], [2.994, 4.686, 19.045], [8.48, 4.539, 20.638], [2.545, 2.751, 20.849], [0.016, 3.872, 10.135], [6.927, 3.963, 11.997], [0.709, 4.49, 14.546], [4.345, 6.515, 13.041], [4.22, 1.613, 12.873], [0.16, 1.152, 16.217], [7.771, 3.293, 13.797], [8.898, 1.017, 12.732], [0.518, 4.094, 19.041], [5.614, 0.142, 14.637], [2.594, 7.772, 15.01]]}, "structure_after_r2SCAN": {"cell_angstrom": [10.5, 10.5, 29.0], "elements": "O O Si O Si Si Si O O O O Si O O O O O O O Si O Si O Si O Si Si O O Si O Si O O O O O Si O O Si O Si Si O O Si O O O O Si Si O O O Si O Si O O O O O O O O Si O Si Si O O O O O Hf O O Hf Hf Hf O O Hf O O O O O Hf O O Hf Hf Hf Hf O O O O O Hf O Hf O O O Hf O O O O O O O Hf Hf Hf Hf Hf O Hf Hf O O O O O O Hf O O Hf O O O Hf O O Hf O O O O Sn Sn Bi O Bi O O O O O", "tags": "10101110010010010110101010010010010000111011101000000100111001110110001011212111111121122221121212111121122121122222111111212111111121111221111111111111111", "positions_angstrom": [[3.605, 1.401, 10.313], [4.858, 1.587, 7.903], [5.022, 6.917, 9.754], [4.294, 5.002, 6.981], [0.725, 3.098, 11.504], [3.724, 2.354, 11.636], [1.445, 7.262, 16.199], [9.667, 4.363, 6.385], [8.791, 8.791, 8.529], [2.346, 3.256, 11.698], [9.619, 6.216, 8.049], [8.195, 3.984, 7.006], [4.36, 6.073, 10.946], [8.882, 0.385, 5.434], [7.023, 5.058, 6.65], [8.028, 5.017, 11.023], [2.601, 3.229, 6.17], [3.551, 9.257, 13.36], [7.951, 2.564, 10.92], [2.325, 1.642, 6.27], [7.1, 7.552, 17.23], [7.65, 1.052, 6.28], [1.756, 8.741, 16.93], [9.894, 7.629, 8.785], [5.834, 10.14, 12.114], [5.708, 5.776, 7.238], [1.197, 8.036, 6.509], [9.752, 7.121, 13.022], [0.794, 8.129, 8.107], [0.125, 5.529, 6.955], [5.841, 8.182, 10.336], [8.999, 10.402, 8.534], [2.305, 1.253, 7.873], [10.398, 9.461, 11.938], [0.942, 1.291, 5.528], [7.701, 0.554, 7.832], [5.988, 5.991, 8.826], [3.509, 1.893, 8.78], [7.992, 8.598, 11.709], [5.837, 7.67, 12.954], [4.695, -0.085, 13.236], [0.524, 9.231, 5.657], [6.394, 8.63, 11.777], [8.416, 1.549, 14.106], [-0.045, 3.959, 12.648], [8.339, 3.732, 8.603], [9.209, 7.0, 14.552], [3.242, 3.494, 8.79], [4.696, 9.592, 7.346], [5.389, 7.23, 6.576], [7.774, 2.646, 6.227], [4.857, 0.524, 6.645], [4.173, 8.086, 7.254], [4.981, 3.34, 11.582], [3.883, 7.493, 8.748], [3.593, 0.827, 5.661], [8.735, 3.788, 10.155], [4.964, 8.558, 16.602], [9.523, 8.098, 11.753], [1.544, 5.079, 7.615], [6.196, 0.616, 5.746], [8.068, 0.412, 15.177], [9.15, 1.877, 17.674], [10.004, 7.384, 10.385], [0.556, 6.672, 5.888], [9.232, 0.376, 10.052], [10.475, 7.401, 15.518], [10.387, 0.167, 6.014], [2.803, 8.039, 6.393], [2.924, 4.26, 7.385], [9.823, 0.431, 11.551], [10.269, 0.291, 7.624], [4.698, 2.245, 20.234], [8.162, 0.543, 20.823], [5.729, 3.99, 21.839], [5.27, 5.605, 16.36], [1.454, 5.737, 22.815], [4.63, 5.71, 20.482], [1.459, 5.978, 17.177], [0.972, 5.56, 19.058], [5.24, 6.926, 17.807], [3.06, 2.333, 15.718], [1.964, 3.787, 14.861], [8.229, 7.334, 20.829], [9.139, 0.488, 22.593], [9.334, 5.556, 18.421], [0.034, -0.005, 18.781], [5.727, 0.49, 21.846], [7.925, 2.238, 22.94], [2.784, 7.488, 22.777], [6.617, 5.743, 21.22], [3.773, 2.282, 17.62], [1.315, 2.182, 16.924], [1.454, 9.234, 22.819], [3.751, 7.49, 20.936], [6.618, 2.239, 21.221], [1.968, 2.324, 18.802], [7.923, 5.732, 22.936], [7.3, 9.124, 19.378], [7.924, 7.936, 14.819], [8.717, 9.433, 17.288], [0.203, 7.577, 19.169], [9.141, 3.989, 22.58], [0.54, 1.493, 11.632], [6.484, 4.378, 15.392], [2.78, 0.486, 22.766], [-0.297, 2.23, 21.877], [2.629, 0.476, 15.435], [6.618, 9.24, 21.224], [7.249, 3.705, 17.154], [2.08, 5.848, 20.894], [7.923, 9.234, 22.946], [-0.298, 5.736, 21.88], [-0.299, 9.234, 21.888], [5.727, 7.49, 21.847], [0.414, 3.983, 23.653], [3.698, 3.998, 20.945], [3.721, 0.468, 20.937], [6.97, 9.295, 16.023], [8.733, 3.656, 18.703], [5.782, 2.231, 17.629], [8.97, 5.316, 14.873], [9.139, 7.488, 22.589], [8.446, 7.418, 18.739], [2.782, 3.99, 22.765], [3.411, 7.516, 18.886], [2.707, 0.387, 19.115], [2.201, 9.136, 20.932], [9.772, 2.237, 14.848], [5.184, 2.878, 15.666], [3.477, 9.178, 15.371], [4.702, 9.266, 20.442], [0.414, 0.488, 23.662], [8.304, 0.315, 18.734], [6.714, 6.177, 19.184], [6.042, 5.013, 13.49], [7.134, 2.223, 19.234], [1.453, 2.235, 22.813], [0.413, 7.483, 23.66], [6.517, 0.457, 17.43], [1.512, 9.146, 18.96], [2.716, 4.172, 19.116], [8.166, 4.012, 20.724], [2.252, 2.237, 20.952], [-0.11, 3.632, 10.203], [6.837, 3.747, 12.071], [0.057, 4.02, 14.542], [4.316, 6.295, 12.985], [3.962, 1.386, 12.969], [-0.125, 0.564, 16.428], [7.409, 2.83, 13.898], [8.781, 0.84, 12.721], [0.237, 3.587, 19.159], [5.313, -0.22, 14.764], [2.642, 7.313, 15.115]]}, "run_times": ["melt and quench of 2 cells with the learned potential PET-MAD, 64 runs (155 atoms): 1,879 to 5,284 s each on 4 vCPUs (AMD EPYC, Intel Xeon).", "r²SCAN relaxation, 128 runs (155 atoms): 81 to 1,087 s each on 16 vCPUs (AMD EPYC, Intel Xeon).", "HSE06 single point, 4 runs (155 atoms): 502 to 830 s each on 16 vCPUs (AMD EPYC, Intel Xeon)."]}